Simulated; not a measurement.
{"formula": "CsCuAl2Br8", "space_group": "P-3", "property": "band gap", "method": {"name": "HSE06, without phonons or spin–orbit coupling, but for the values that name the coupling", "program": "dft", "known_error": "In our tests on 80 compounds of Cu or Ag, HSE06 missed the measured gap by 0.35 eV on average, and was usually too narrow."}, "notes": ["The remaining notes are on the crystal's structure and ground state.", "r²SCAN binds monovalent Cu in halides too weakly against divalent Cu and the metal, by 0.3 to 0.5 eV for each Cu atom in our tests against measurement. So it makes the real CuCl, CuBr and CuI unstable, and halides with less Cu too stable."], "values": {"band_gap_eV": 3.92, "gap_type": "indirect", "valence_top_at": "M", "conduction_bottom_at": "Γ", "least_direct_gap_eV": 3.98, "least_direct_gap_at": "Γ", "band_gap_with_spin_orbit_eV": 3.9}, "structure": {"cell": {"a": 6.62, "c": 9.439}, "sites": [["Cs", "1a", 0, 0, 0], ["Cu", "1b", 0, 0, 0.5], ["Al", "2d", "1/3", "2/3", 0.2596], ["Br", "2d", "1/3", "2/3", 0.0148], ["Br", "6g", 0.0033, 0.3286, 0.334]], "relaxed_in": "r²SCAN+rVV10", "starting_structure": "a calculated one from the Alexandria database"}, "ground_state": {"method": "r²SCAN+rVV10", "program": "dft", "energy_above_hull_meV_per_atom": 24, "band_gap_eV": 2.55, "magnetic_order": "none"}, "notes_on_the_results": {"notes": ["The gap with spin–orbit coupling is HSE06's, less the 0.02 eV that the coupling takes from the gap in r²SCAN on this structure."]}, "run_times": {"this_property": ["HSE06 single point (12 atoms, 24 k-points): 16 s on 16 vCPUs (Intel Xeon).", "r²SCAN single point, 2 runs (12 atoms): 6 s (24 k-points) and 13 s (150 k-points) on 4 vCPUs (Intel Xeon).", "r²SCAN single point with band energies, 2 runs (12 atoms, 24 k-points): 10 s (bands at 10 k-points) and 14 s (bands at 39 k-points) on 4 vCPUs (Intel Xeon).", "r²SCAN+SOC single point with band energies (12 atoms, 24 k-points, with a search for the band edges over many further k-points): 10 s on 16 vCPUs (Intel Xeon).", "Together these used 9.8 vCPU-minutes.", "Of these, the runs added for a study of the band edges with spin–orbit coupling (methods run: r²SCAN, r²SCAN+SOC) used 5.5 vCPU-minutes.", "A calculation may also rest on runs that weren't added for it."]}}